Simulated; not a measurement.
{"formula": "Fe(IO3)3", "space_group": "P6_3", "property": "electric field gradients and quadrupole couplings", "method": {"name": "r²SCAN", "program": "dft", "known_error": "In our tests on 74 crystals, none a known magnet or with a U, 83 quadrupole couplings lay typically 10% from the measured ones, but small ones can be far off, and in four salts with nearly degenerate d orbitals Fe's Mössbauer splittings were mostly 1.6 to 3 times too large."}, "notes": ["The gradients are for atoms at rest. Vzz is the tensor's principal value of largest size. A coupling is the size of eQVzz/h, for the isotope's tabulated quadrupole moment Q (Stone, IAEA, INDC(NDS)-0833, 2021). A site's number counts its element's sites in the structure's order.", "Spin–orbit coupling is left out, which can move the gradients at and beside I. In our tests it moved some heavy elements' by next to nothing, and Bi's in Bi₂Se₃ by over half.", "The gradients are those of the magnetic state, whose order, uneven filling of the orbitals or slight distortion can give a site a gradient or an asymmetry that the structure's symmetry forbids. Where it makes a site's atoms differ, the largest is given. An NQR line leaves out the hyperfine field of that order, which would split it.", "The remaining notes are on the crystal's structure and ground state.", "r²SCAN can choose the wrong magnetic order, or give one to a crystal that really has none."], "caution": "The crystal's structure or ground state is in some doubt; see the notes after the results.", "structure": {"cell": {"a": 9.277, "c": 5.251}, "sites": [["Fe", "2b", "1/3", "2/3", 0], ["I", "6c", 0.0216, 0.3363, 0.3621], ["O", "6c", 0.0503, 0.2229, 0.1112], ["O", "6c", 0.1273, 0.5466, 0.2169], ["O", "6c", 0.1885, 0.7115, 0.7705]], "relaxed_in": "r²SCAN", "starting_structure": "a calculated one from the Materials Project"}, "values": {"sites": {"Fe": {"Vzz_1e21_V_per_m2": 0.44, "asymmetry": 0.0}, "I": {"Vzz_1e21_V_per_m2": -55.0, "asymmetry": 0.23, "Vzz_axis": "at 50° to its shortest bond (to O)", "isotope": "127I", "quadrupole_coupling_size_MHz": 915, "highest_NQR_line_MHz": 272}, "O1": {"Vzz_1e21_V_per_m2": 14.8, "asymmetry": 0.34, "isotope": "17O", "quadrupole_coupling_size_MHz": 9.16, "highest_NQR_line_MHz": 2.69}, "O2": {"Vzz_1e21_V_per_m2": 13.7, "asymmetry": 0.34, "isotope": "17O", "quadrupole_coupling_size_MHz": 8.45, "highest_NQR_line_MHz": 2.48}, "O3": {"Vzz_1e21_V_per_m2": 14.0, "asymmetry": 0.28, "isotope": "17O", "quadrupole_coupling_size_MHz": 8.69, "highest_NQR_line_MHz": 2.57}}}, "ground_state": {"method": "r²SCAN", "program": "dft", "energy_above_hull_meV_per_atom": 0, "magnetic_order": "antiferromagnetic"}, "notes_on_the_results": {"notes": ["By Löwdin's projections, I's p orbital along the axis of Vzz holds 1.14 electrons, and the two across it 0.84 each on average. These counts move charge from anions to cations, so they compare only between sites with like neighbours, and to about 0.03 electron. In our tests such counts followed large changes of a gradient, but not always those of about 10%.", "The remaining notes are on the crystal's structure and ground state.", "Without a U, the gap in r²SCAN of a compound with moments on an open d shell can be several times too narrow."]}, "run_times": {"this_property": ["r²SCAN single point with electric field gradients (26 atoms, 112 k-points, spin-polarised): 48 s on 16 vCPUs (AMD EPYC).", "r²SCAN single point (26 atoms, 112 k-points, spin-polarised): 59 s on 16 vCPUs (AMD EPYC).", "Together these used 29 vCPU-minutes."]}}